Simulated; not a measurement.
{"formula": "CdGa2I2Br2", "space_group": "C2/m", "property": "relaxed structure and formation energy", "method": {"name": "r²SCAN+rVV10", "program": "dft", "known_error": "On layered crystals in our tests, it missed measured formation enthalpies by 0.08 eV per atom and volumes by 1.9% on average. Its competing phases and elements may have used any of our builds. Put on one zero, their energies agreed within 0.13 meV per atom in nine of ten, but about one magnetic run in fifty ended in another state."}, "notes": ["A learned potential took the relaxation's first steps, and DFT finished it. No distortion of lower symmetry was looked for, except any that an order of spins or orbitals brings, so the crystal may be unstable against one.", "The values with spin–orbit coupling rest on a further run, with no atom moved. All the others leave it out.", "The hull is built from a list of measured and predicted phases of these elements, in the same method. Most of those were relaxed by a learned potential and then loosely by DFT, which in a few left the potential's cell as it was.", "Our list of phases has no other structure of this formula, so none was compared.", "The gap of a halide in r²SCAN+rVV10 is typically 25 to 35% too narrow, by our tests."], "values": {"formation_energy_eV_per_atom": -0.575, "energy_above_hull_meV_per_atom": 91, "cohesive_energy_eV_per_atom": 2.47, "band_gap_eV": 2.12, "gap_is_direct": false, "least_direct_gap_eV": 2.42, "density_g_per_cm3": 4.87, "volume_Å3_per_atom": 32.4, "magnetic_order": "none", "formation_energy_with_spin_orbit_eV_per_atom": -0.566, "band_gap_with_spin_orbit_eV": 2.07, "least_direct_gap_with_spin_orbit_eV": 2.39, "dimensions_of_bonding": 2, "is_polar": false, "nearest_neighbours_Å": {"Cd–Br": 2.81, "Ga–Br": 2.88, "Cd–I": 2.97}, "neighbours": {"Cd": "2 Br at 2.81 Å and 4 I at 2.97 Å [CdBr₂I₄ octahedron]", "Ga": "3 Br (1 at 2.88 and 2 at 2.94 Å) and 2 I at 3.49 Å [2 more I at 3.72 Å]", "I": "2 Cd at 2.97 Å (91° apart) and 2 Ga at 3.49 Å", "Br": "1 Cd at 2.81 Å and 3 Ga (1 at 2.88 and 2 at 2.94 Å)"}, "shortest_distances_of_other_pairs_Å": {"Ga–Ga": 3.56, "Cd–Ga": 3.94}, "lowest_mixture_of_other_formulas": [{"formula": "CdGa2I6", "space_group": "R3", "share_of_atoms": 0.429, "formation_energy_eV_per_atom": -0.576, "structure_is_by_analogy": true}, {"formula": "CdBr2", "space_group": "P6_3mc", "share_of_atoms": 0.286, "formation_energy_eV_per_atom": -1.048, "structure_is_from": "the Materials Project"}, {"formula": "GaBr2", "space_group": "C2/m", "share_of_atoms": 0.143, "formation_energy_eV_per_atom": -0.838, "structure_is_from": "Alexandria"}, {"formula": "Ga", "share_of_atoms": 0.143}], "energy_above_that_mixture_meV_per_atom": 91}, "structure": {"cell": {"a": 14.702, "b": 4.237, "c": 8.441, "beta": 120.39}, "sites": [["Cd", "2a", 0, 0, 0], ["Ga", "4i", 0.1308, 0, 0.5391], ["I", "4i", 0.4513, 0, 0.1933], ["Br", "4i", 0.2101, 0, 0.2892]], "relaxed_in": "r²SCAN+rVV10", "before_relaxation": {"source": "a calculated one from the Alexandria database", "space_group": "C2/m", "cell": {"a": 15.551, "b": 4.31, "c": 8.342, "beta": 119.38}, "sites": [["Cd", "2a", 0, 0, 0], ["Ga", "4i", 0.1435, 0, 0.5525], ["I", "4i", 0.467, 0, 0.2151], ["Br", "4i", 0.2067, 0, 0.2735]]}}, "notes_on_the_results": {"notes": ["Through its 4 I and 2 Br, Cd shares faces with 2 Ga, edges with 2 Cd, and corners with 8 Ga. Through its 2 I and 3 Br, Ga shares a face with 1 Cd, edges with 4 Ga, and corners with 4 Cd.", "The strongest bonds, judged by their lengths, form layers, and the shortest contact between those is Ga–Ga at 3.56 Å.", "The formation energy is relative to hcp Cd, α-Ga, solid I₂ and solid Br₂.", "No moments survive from a start with parallel spins.", "The band gap is indirect, from a point near k = (0.47, 0.12, −0.54) to a point near k = (0.01, 0.48, −0.5). The least direct gap lies at a point near k = (0, 0.31, 0). Here k is in the reciprocal axes of the conventional cell."]}, "run_times": {"relaxation_and_ground_state": ["The learned potential PET-MAD, first guess at the structure, which DFT may not use (7 atoms): 9 s on 4 vCPUs (AMD EPYC).", "r²SCAN+rVV10 single point, 2 runs (7 atoms): 8 s (36 k-points) and 19 s (48 k-points, spin-polarised) on 4 vCPUs (Intel Xeon).", "r²SCAN+rVV10 relaxation (7 atoms, 48 k-points, 9 steps): 36 s on 4 vCPUs (Intel Xeon).", "r²SCAN+rVV10 relaxation (7 atoms, 189 k-points, 4 steps): 13 s on 16 vCPUs (Intel Xeon).", "r²SCAN+rVV10 single point with band energies (7 atoms, 48 k-points, bands at 91 k-points): 7 s on 16 vCPUs (Intel Xeon).", "r²SCAN+rVV10 single point with band energies, 2 runs (7 atoms, 48 k-points): 11 s (bands at 30 k-points) and 22 s (bands at 78 k-points) on 4 vCPUs (Intel Xeon).", "r²SCAN+rVV10+SOC single point with band energies (7 atoms, 36 k-points, bands at 13 k-points): 8 s on 16 vCPUs (Intel Xeon).", "Together these used 14 vCPU-minutes."]}}